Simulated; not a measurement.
{"formula": "Ag2CdGeSe4", "space_group": "I-42m", "property": "point defect", "of": {"defect": "Ag on Cd's site"}, "method": {"name": "DD-RSH-CAM supercell at one k-point, with the atoms held where r²SCAN+rVV10 left them after a search in PBEsol, and corrected for its size", "program": "VASP 6.6.1, with our DFT code for the band gap and the permittivities, and pydefect 0.10.1 for the correction", "known_error": "This sort of defect wasn't checked systematically, but donors' levels deeper than 0.1 eV were 0.4 eV from measured ones on average, and anion vacancies' 0.2 eV."}, "notes": ["Those differ slightly, which adds to the error of any difference between the runs, and can by itself fail a check.", "VASP then ran DD-RSH-CAM on three of the defect's structures and on the perfect cell, with the atoms held. Those are the states that were stable in r²SCAN or might become so, with any other spin that lay lowest in PBEsol but that neither of the two could hold, and the hybrid hasn't tested any other charge. The valence-band top is the perfect cell's highest level, moved by r²SCAN's step from its k-point to the true top, and the gap of 1.2 eV is DD-RSH-CAM's by our DFT code. DD-RSH-CAM's share of exact exchange falls from 100% at short range to 11% at long range, which is the inverse of the crystal's electronic permittivity, and is half way between at 0.4 Å.", "Where Ag has a partly filled d or f shell, its levels are less sure, since its structures and spins come from semilocal functionals, and a hybrid too can misplace such a shell.", "Only the nearest neighbours are listed, so longer bonds may be left out.", "The remaining notes are on the crystal's structure and ground state.", "r²SCAN+rVV10 puts Cu's and Ag's filled d levels too high, so such a compound's gap is typically 0.6 to 1.1 eV too narrow, and can close."], "caution": "Some of these results are doubtful; see the notes after them.", "structure": {"cell": {"a": 5.856, "c": 12.126}, "sites": [["Ag", "4d", 0, 0.5, 0.25], ["Cd", "2a", 0, 0, 0], ["Ge", "2b", 0, 0, 0.5], ["Se", "8i", 0.2286, 0.2286, 0.3812]], "relaxed_in": "r²SCAN+rVV10", "starting_structure": "a calculated one, made by putting other elements into a structure from the Materials Project or the Crystallography Open Database and relaxing it with the learned potential PET-OMat"}, "values": {"host_band_gap_eV": 1.18, "stable_charges": [0, -1], "transition_levels": [{"charges": "0/-1", "above_valence_band_eV": null, "below_conduction_band_eV": null}]}, "ground_state": {"method": "r²SCAN+rVV10", "program": "our DFT code", "energy_above_hull_meV_per_atom": 21, "magnetic_order": "none"}, "notes_on_the_results": {"notes": ["Charges from +1 to −3 were calculated, in a supercell of 48 atoms whose images lie 11.1 Å apart. There, at one mean-value k-point, away from Γ, VASP relaxed 16 defect structures with PBEsol, and then, with r²SCAN+rVV10, the best at each charge that the defect held. A relaxation stops, often at its first step in the second functional, once it is predicted to gain under 4 meV more in the first or 8 meV in the second, and that gain is counted. One that runs out of steps may have up to 50 meV left. The size correction (after Kumagai and Oba) uses a static permittivity of 10.2 to 11.7 by axis, from our DFT code's perturbation theory with r²SCAN. That functional gives this crystal a direct gap of only 0.32 eV, so the permittivity is a rough one, from a coarse k-mesh that avoids the points of high symmetry.", "A carrier that is widely spread in r²SCAN isn't shown to be localised in the hybrid. In so small a cell its exchange with itself and the size correction then make its level too deep, so that isn't settled. In our tests such acceptors came out 0.15 to 0.35 eV deeper than measured.", "As the Fermi level rises through the gap, the defect's charge goes from 0 to −1. (0/−1) isn't settled, and came out 0.21 eV above the valence-band top and 0.97 eV below the conduction-band bottom. No positive state was found to be stable in the gap (though the crossing (+1/0) lies only 0.16 eV inside the valence band).", "Counting from the valence-band top, the study from r²SCAN+rVV10's energies, in HSE06's gap of 0.9 eV, has (0/−1) shallow, about 0.053 eV from the valence-band top by a hydrogen-like model.", "At a charge of −1, it has 4 Se at 2.62 Å, where Cd had 4 Se at 2.67 Å. At a charge of 0, with one unpaired electron and 42% of the atoms' spin on five Se, it has 4 Se at 2.62 to 2.65 Å, where Cd had 4 Se at 2.67 Å."]}, "run_times": {"this_property": ["Our DFT code, r²SCAN DFPT permittivity and Born charges with their ground state (8 atoms, 200 k-points, further k-points of its own for the field's response): 43 s on 16 vCPUs (AMD EPYC).", "Our DFT code, RPA@r²SCAN dielectric matrix at one q-point with its ground state (8 atoms, 4 k-points, 867 empty bands, 150 eV screening cutoff): 18 s on 16 vCPUs (AMD EPYC).", "Our DFT code, DD-RSH-CAM single point (8 atoms, 75 k-points): 61 s on 16 vCPUs (AMD EPYC).", "Our DFT code, DD-RSH-CAM's screened stand-in single point with band energies (8 atoms, 75 k-points, bands at 2 k-points): 98 s on 16 vCPUs (AMD EPYC).", "Our DFT code, r²SCAN single point, 2 runs (8 atoms): 10 s (75 k-points) and 18 s (200 k-points) on 4 vCPUs (AMD EPYC).", "Our DFT code, r²SCAN single point with band energies, 3 runs (8 atoms): from 12 s (147 k-points, bands at 3 k-points) to 26 s (147 k-points, bands at 70 k-points) on 4 vCPUs (AMD EPYC), summing to 50 s.", "Our DFT code, HSE06 single point with band energies (8 atoms, 75 k-points, bands at 1 k-point): 52 s on 16 vCPUs (AMD EPYC).", "Our DFT code, HSE06 single point (8 atoms, 75 k-points): 32 s on 16 vCPUs (AMD EPYC).", "Our DFT code, r²SCAN DFPT permittivity and Born charges with their ground state (8 atoms, 75 k-points): 15 min on 4 vCPUs (AMD EPYC).", "Our DFT code, r²SCAN DFPT Γ-point phonons with their ground state (8 atoms, 75 k-points): 15 min on 16 vCPUs (AMD EPYC).", "pydefect, finite-size charge corrections, 19 runs: 2 to 3 s each on 4 vCPUs (AMD EPYC), summing to 42 s.", "Its runs, timed or not, include those on the perfect crystal, and the semilocal search for the defect's structures."]}}